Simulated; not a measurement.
{"formula": "BaNi2In", "space_group": "P6_3/mmc", "property": "plasma frequency and Fermi velocity", "method": {"name": "r²SCAN", "program": "The DFT code and BoltzTraP2 26.3.1", "known_error": "In our tests on 28 metals, its plasma frequencies missed the measured ones by 13% in the median and were mostly too high, most of all in the magnets Fe and FeSn, at 1.7 and 2.6 times the measured."}, "notes": ["BoltzTraP2 interpolated the bands from 4030 irreducible k-points. The sums over the Fermi surface are at 300 K, without spin–orbit coupling. The plasma frequency is Drude's, unscreened. All electrons are taken to have one mean free path λ, which isn't calculated. Correlations that make electrons heavier are left out."], "values": {"plasma_frequency_eV": 3.82, "rms_fermi_velocity_1e5_m_per_s": 4.34, "resistivity_times_mean_free_path_1e-16_ohm_m2": 15.8, "lowest_plasma_frequency_eV": 1.75, "highest_plasma_frequency_eV": 4.52, "resistivity_times_mean_free_path_along_best_axis_1e-16_ohm_m2": 11.8, "resistivity_times_mean_free_path_along_worst_axis_1e-16_ohm_m2": 49.7}, "structure": {"cell": {"a": 4.432, "c": 10.976}, "sites": [["Ba", "2c", "1/3", "2/3", 0.25], ["Ni", "4f", "1/3", "2/3", 0.5216], ["In", "2a", 0, 0, 0]], "relaxed_in": "r²SCAN", "starting_structure": "a calculated one from the Alexandria database"}, "ground_state": {"method": "r²SCAN", "program": "dft", "energy_above_hull_meV_per_atom": 104, "magnetic_order": "none"}, "notes_on_the_results": {"notes": ["The plasma frequency is 4.52 eV in the ab plane and 1.75 along c, with a root mean square of 3.82. On their own k-mesh, these sums have 0.69 states per eV and atom at the Fermi level.", "The resistivity times λ is 11.8 × 10⁻¹⁶ Ω m² in the ab plane and 49.7 along c, with a harmonic mean of 15.8."]}, "run_times": {"this_property": ["r²SCAN single point with band energies, 2 runs (8 atoms, 324 k-points): 19 s (bands at 48 k-points) and 21 s (bands at 108 k-points) on 4 vCPUs.", "r²SCAN single point with band energies, 11 runs (8 atoms, 324 k-points): from 10 s (bands at 320 k-points) to 34 s (bands at 1,344 k-points) on 16 vCPUs, summing to 3.3 min.", "BoltzTraP2, band interpolation and Boltzmann transport, 5 runs (8 atoms, 6 bands): from 5 s (48 irreducible k-points) to 20 s (1,449 irreducible k-points) on 4 vCPUs (AMD EPYC), summing to 43 s.", "BoltzTraP2, band interpolation and Boltzmann transport (8 atoms, 6 bands, 4,030 irreducible k-points): 94 s on 32 vCPUs (AMD EPYC).", "Together these used 1.8 vCPU-hours."]}}